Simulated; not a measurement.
{"what": "The passage of one CO₂ molecule from the gas through monolayer h-BN with a four-atom hole (one N and its three neighbours) whose 6 rim atoms are replaced by O.", "series": ["Gases through monolayer h-BN with a four-atom hole (one N and its three neighbours) whose 6 rim atoms are replaced by O (the gas changes)", "CO₂ through openings in monolayer h-BN (the opening changes)"], "method": "Plane-wave PAW DFT in VASP 6.6.1, with Gaussian smearing of 0.01 eV, and a correction of the energy for the cell's dipole. Structures, and every value that names no other method, are from r²SCAN+rVV10 on Γ alone, at its own lattice constant. Structures, paths and vibrations are on quicker settings (450 eV, coarser grids and softer datasets), and the values under energies are single points at 500 eV. At each minimum and top the next lower total moment was tried too. So was the next higher, if the free guest and the empty sheet have that much, if moments were opposed, or if the gap for turning a spin was under 1.2 eV. Where a low-lying state had two or more unpaired electrons on separate atoms, one start with those opposed was tried as well. The values of HSE06+D3(BJ), rev-vdW-DF2, RPBE+D3(0) are single points at those structures, from r²SCAN+rVV10's lowest spin state and any of another total within 0.4 eV, and not their own minima or saddles. D3 is added by the library dftd3, with no three-body term. The periodic cell is neutral, with one guest, and the sheet free-standing, with no substrate or field. Spin is collinear, with no spin–orbit coupling. Energies are static, with no zero-point or thermal terms, except where they say so.", "search": "The learned potential PET-MAD-S 1.6 proposed the structures. It relaxed the gas from 36 random places and turns within the sheet, each at a fixed height and within 2.7 Å of the defect's middle, and from ten above it. From 1 of the lowest of those in which the gas and the sheet stayed whole, it pulled the gas out to both sides, which gave 1 whole way through. r²SCAN+rVV10 followed the lowest from end to end, by our own optimiser: each image was relaxed across the path, with a spring to its proposed place, and the saddles of any highest humps were then converged with no spring. A saddle's order was tested only in the gas's own vibrations. Minima were relaxed in r²SCAN+rVV10 with every atom free and the cell fixed. No way was tried on which the gas comes out in pieces or changes atoms with the sheet, and reactions weren't searched for, so a lower route or minimum may exist.", "lab_check": "This kind missed four of its five marks against measurements, in r²SCAN+rVV10, one of them only for want of two rates. The barriers out of bilayer silica's cage for Ar, Kr and Xe are 1% under, 11% over and 22% over those that we infer from release temperatures on Ru (Zhong et al., Adv. Funct. Mater. 29, 1806583), so their rise from Ar to Xe is 57% too steep. Ten wells on graphene are 19% deeper in all than values scaled from graphite's, and neon's twice as deep. Three wells' heights are within 4%. Of twelve measured limits on rates through perfect sheets, ten are met, and for two we have no rate. We found no measured barrier for a known vacancy, boundary or hole, so those are unchecked.", "known_errors": "The search can miss a lower path or minimum. Eight random cases were searched again, harder and from another seed: seven gave the same within 2 meV, and one a top 16% higher. In cells 1.8 times as large, three cases on graphene and h-BN had tops and wells within 7%. The other functionals are at the main one's lattice constant, so part of their spread is strain. In graphene and h-BN, RPBE gains about 0.8 eV for each Å by which the sheet's bonds lengthen in all, which can be most of a low barrier, and rev-vdW-DF2 a third of that. On the chalcogenides that turns the relaxations' noise into up to 0.01 eV, or all of helium's well. ", "definitions": "Energies count from the free, relaxed gas and the empty sheet, unless they say otherwise. The path runs from above the sheet to below it. A height is that of the gas's centre of mass over the sheet's middle plane, as that lies about the opening. A well is a minimum in which the gas is whole, and none of its atoms lies within 1.2 times their covalent radii's sum of one of the sheet's. A minimum that fails that test counts as bonded, but for a noble gas's. The energy that is simply called the well's is that of the lowest before the path's first hump, or where the faces are alike, of any deeper one after its last, whose mirror image would come first. One within the opening is any between the first and last humps, and can lie outside the sheet. The contacts are the shortest, and the tightest for the atoms' covalent radii, and needn't be whole shells. An element's widening is the mean move, away from the gas and within the sheet's plane, of its atom that is nearest to the gas and any up to 0.3 Å further. A tilt is the angle of the molecule's axis from the upward normal.", "empty_sheet": {"cell": "B33O6N29", "lattice_constant_A": 2.498, "faces_are_alike": true, "widest_straight_channel_radius_to_the_nuclei_A": 2.55, "buckling_A": 0.01, "cell_moment_muB": 0, "gap_between_the_cells_levels_at_Γ_eV": {"r²SCAN+rVV10": 5.37, "HSE06+D3(BJ)": 5.85}, "about": "It was relaxed from the lowest form that an earlier search, in our DFT code, had found from starts near the plain cut. One whose atoms have hopped to other sites could be lower.", "largest_move_as_the_opening_relaxed_A": 0.1}, "free_gas": {"bonds_A": ["C–O 1.168", "C–O 1.168"], "moment_muB": 0}, "energies": {"top_over_the_free_gas_eV": {"r²SCAN+rVV10": 0.32, "HSE06+D3(BJ)": 0.48, "rev-vdW-DF2": 0.48, "RPBE+D3(0)": 0.65}, "well_over_the_free_gas_eV": {"r²SCAN+rVV10": -0.253, "HSE06+D3(BJ)": -0.203, "rev-vdW-DF2": -0.21, "RPBE+D3(0)": -0.19}, "well_within_the_opening_over_the_free_gas_eV": {"r²SCAN+rVV10": -0.064, "HSE06+D3(BJ)": 0.141, "rev-vdW-DF2": 0.164, "RPBE+D3(0)": 0.403}, "top_over_the_well_eV": {"r²SCAN+rVV10": 0.58, "HSE06+D3(BJ)": 0.68, "rev-vdW-DF2": 0.69, "RPBE+D3(0)": 0.84}, "top_over_the_well_within_the_opening_eV": {"r²SCAN+rVV10": 0.39, "HSE06+D3(BJ)": 0.34, "rev-vdW-DF2": 0.32, "RPBE+D3(0)": 0.25}}, "agreement": {"top_over_the_free_gas": "The 4 functionals span 0.33 eV (103% of r²SCAN+rVV10's value), and agree on the sign.", "well_over_the_free_gas": "The 4 functionals span 0.063 eV (25% of r²SCAN+rVV10's value), and agree on the sign.", "note": "At the top the sheet's bonds are 0.11 Å shorter in all than when it is empty. By a fit across our cases, that alone raises RPBE+D3(0)'s value by about 0.1 eV, as the sheet isn't at its own lattice constant, so the spread here isn't that of the fully relaxed methods."}, "the_gas's_vibrations_per_cm": {"about": "Harmonic, with the sheet held still, and negative where imaginary. Those under about 100 are within the noise.", "free": [648, 653, 1353, 2419], "at_the_top": [-44, -8, 252, 262, 641, 643, 1364, 2450], "along_the_path": -83}, "what_zero_point_energy_would_add_to_the_top_eV": 0.04, "rates": {"about": "Passages a second through one opening, from the gas at 1 bar, by harmonic transition-state theory with no tunnelling: the prefactor times exp(−top/kT). The prefactor has the ideal gas's free energy, and its vibrations and zero-point energy, free and at the top, with the sheet held still and soft or imaginary modes taken as at least 50 cm⁻¹. It counts one saddle, however many alike there are, and assumes that the opening is empty, so it's rough, by a factor of ten or more. A method whose rate would exceed that at which the gas arrives at the channel is left out.", "at_25_C": {"the_gas's_entropy_J_per_mol_K": 214, "log10_of_arrivals_per_s": 8.7, "log10_of_the_prefactor_per_s": 4.3, "log10_of_the_rate_per_s": {"r²SCAN+rVV10": -1.1, "HSE06+D3(BJ)": -3.8, "rev-vdW-DF2": -3.8, "RPBE+D3(0)": -6.7}, "spread_in_decades": 5.6}, "at_400_C": {"the_gas's_entropy_J_per_mol_K": 249, "log10_of_arrivals_per_s": 8.5, "log10_of_the_prefactor_per_s": 4.9, "log10_of_the_rate_per_s": {"r²SCAN+rVV10": 2.5, "HSE06+D3(BJ)": 1.3, "rev-vdW-DF2": 1.3, "RPBE+D3(0)": 0.0}, "spread_in_decades": 2.5}}, "well_before_the_top": {"height_A": 2.47, "from_the_axis_A": 0.76, "tilt_degrees": 79, "own_bonds_A": ["C–O 1.166", "C–O 1.171"], "closest_contacts_A": ["O to B 2.93", "O to O 3.03", "O to O 3.03", "C to B 3.31", "C to O 3.15", "C to O 3.18"], "bader_charge_e": -0.01, "largest_move_of_a_sheet_atom_A": 0.08, "cell_moment_muB": 0, "gap_between_the_cells_levels_at_Γ_eV": {"r²SCAN+rVV10": 5.35, "HSE06+D3(BJ)": 5.83}}, "well_within_the_opening": {"height_A": -0.01, "from_the_axis_A": 0.0, "tilt_degrees": 1, "own_bonds_A": ["C–O 1.169", "C–O 1.169"], "closest_contacts_A": ["C to O 2.58", "C to O 2.58", "C to O 2.58", "C to O 2.58", "C to O 2.58", "C to O 2.58"], "bader_charge_e": -0.03, "widening_A": {"O": 0.02}, "largest_move_of_a_sheet_atom_A": 0.06, "cell_moment_muB": 0, "gap_between_the_cells_levels_at_Γ_eV": {"r²SCAN+rVV10": 5.44, "HSE06+D3(BJ)": 5.92}}, "top_of_the_path": {"height_A": 1.34, "from_the_axis_A": 0.07, "tilt_degrees": 4, "own_bonds_A": ["C–O 1.155", "C–O 1.177"], "closest_contacts_A": ["O to O 2.57", "O to O 2.57", "O to O 2.58", "O to O 2.59", "O to O 2.60", "O to O 2.60"], "bader_charge_e": -0.02, "widening_A": {"O": 0.03}, "largest_move_of_a_sheet_atom_A": 0.18, "cell_moment_muB": 0, "gap_between_the_cells_levels_at_Γ_eV": {"r²SCAN+rVV10": 5.4, "HSE06+D3(BJ)": 5.88}, "energy_of_deforming_the_sheet_alone_eV": 0.05}, "path": {"about": "In r²SCAN+rVV10 on the quicker settings, with the smearing's entropy. Here energies count from the first image, in which the gas is already near the sheet, at about -0.10 eV from the free gas. The images include the saddles that were climbed. The others are only roughly relaxed, on springs, and can lie a few per cent over those. Of two humps that mirror each other only one was climbed.", "images_height_A": [3.7, 3.16, 2.57, 2.43, 2.5, 2.19, 1.34, 0.52, 0.02, -0.48, -0.99, -1.33, -1.91, -2.2, -2.59, -3.16, -3.7], "images_eV": [0.0, -0.07, -0.14, -0.09, 0.06, 0.2, 0.42, 0.14, 0.02, 0.13, 0.36, 0.42, 0.14, -0.1, -0.16, -0.08, -0.01], "images_tilt_degrees": [77, 77, 74, 60, 25, 6, 4, 2, 0, 4, 10, 7, 35, 61, 81, 82, 81], "saddles": [{"height_A": 1.34, "eV": 0.42}, {"height_A": -1.33, "eV": 0.42}]}, "structures": {"about": "Cartesian positions in Å, from r²SCAN+rVV10, of the guest and then of 24 of the sheet's atoms about its way.", "cell": [[14.99, 0.0, 0.0], [-7.495, 12.982, 0.0], [0.0, 0.0, 14.0]], "empty": ["B -2.44 2.88 0.00", "O -1.20 2.25 0.00", "N -2.49 4.33 0.00", "B 1.27 -3.55 0.00", "O 1.35 -2.17 0.00", "O 2.55 -0.08 0.00", "B 0.00 2.92 0.00", "O 1.20 2.25 0.00", "N 0.00 4.36 0.00", "B 2.53 -1.46 0.00", "N 3.77 -2.18 0.00", "B 3.71 0.67 0.00", "N 4.99 -0.01 0.00", "B 2.44 2.88 0.00", "N 3.69 2.13 0.00", "N 2.49 4.33 0.00", "N -3.77 -2.18 0.00", "B -3.71 0.67 0.00", "O -2.55 -0.08 0.00", "N -3.69 2.13 0.00", "B -1.27 -3.55 0.00", "N 0.00 -4.26 0.00", "B -2.53 -1.46 0.00", "O -1.35 -2.17 0.00"], "well_before_the_top": ["C -0.67 -0.34 2.44", "O 0.30 0.27 2.23", "O -1.65 -0.95 2.68", "B -2.44 2.88 0.01", "O -1.20 2.25 0.02", "N -2.49 4.33 0.02", "B 1.27 -3.55 0.01", "O 1.35 -2.17 0.02", "O 2.55 -0.09 -0.01", "B 0.00 2.92 0.01", "O 1.20 2.25 -0.02", "N 0.00 4.36 0.03", "B 2.53 -1.46 0.01", "N 3.77 -2.18 0.03", "B 3.71 0.67 -0.01", "N 4.99 -0.01 0.00", "B 2.44 2.88 -0.01", "N 3.69 2.13 -0.01", "N 2.49 4.33 0.01", "N -3.77 -2.18 -0.05", "B -3.71 0.67 -0.04", "O -2.55 -0.09 -0.08", "N -3.68 2.13 -0.02", "B -1.28 -3.55 -0.04", "N 0.00 -4.25 -0.01", "B -2.53 -1.46 -0.07", "O -1.35 -2.17 -0.08"], "well_within_the_opening": ["C 0.00 0.00 -0.03", "O -0.01 0.01 -1.20", "O 0.01 -0.01 1.14", "B -2.44 2.89 0.01", "O -1.20 2.28 0.00", "N -2.49 4.33 0.02", "B 1.28 -3.56 -0.03", "O 1.37 -2.18 -0.05", "O 2.57 -0.10 -0.06", "B 0.00 2.94 -0.01", "O 1.20 2.28 -0.02", "N 0.00 4.37 0.01", "B 2.55 -1.47 -0.04", "N 3.79 -2.19 -0.01", "B 3.72 0.67 -0.03", "N 5.00 -0.01 -0.01", "B 2.44 2.89 -0.02", "N 3.69 2.13 -0.03", "N 2.49 4.33 -0.01", "N -3.79 -2.19 0.01", "B -3.72 0.67 0.01", "O -2.57 -0.10 0.01", "N -3.69 2.13 0.01", "B -1.28 -3.56 -0.02", "N 0.00 -4.26 -0.02", "B -2.55 -1.47 0.00", "O -1.37 -2.18 -0.01"], "top_of_the_path": ["C 0.06 0.04 1.41", "O -0.01 -0.01 0.26", "O 0.13 0.10 2.58", "B -2.45 2.89 0.08", "O -1.21 2.29 0.17", "N -2.49 4.33 0.01", "B 1.28 -3.56 0.05", "O 1.37 -2.19 0.12", "O 2.58 -0.10 0.15", "B 0.00 2.94 0.11", "O 1.21 2.28 0.18", "N 0.00 4.37 -0.02", "B 2.55 -1.47 0.08", "N 3.78 -2.18 -0.04", "B 3.73 0.67 0.09", "N 5.00 -0.01 0.01", "B 2.44 2.89 0.11", "N 3.69 2.13 0.10", "N 2.49 4.33 0.02", "N -3.78 -2.18 -0.07", "B -3.73 0.67 0.04", "O -2.58 -0.09 0.06", "N -3.69 2.13 0.07", "B -1.28 -3.56 0.03", "N 0.00 -4.26 0.05", "B -2.54 -1.47 0.01", "O -1.37 -2.19 0.06"]}, "run_times": ["r²SCAN+rVV10 relaxations of the perfect sheet's unit in VASP, at eight lattice constants (2 atoms): 412 s on 8 vCPUs (AMD EPYC).", "r²SCAN+rVV10 relaxation in VASP, with any trials of other spin states, 6 runs (68 to 71 atoms): 237 to 1,265 s each on 16 vCPUs (AMD EPYC, Intel Xeon).", "r²SCAN+rVV10 relaxation in VASP, with any trials of other spin states (3 atoms): 222 s on 8 vCPUs (AMD EPYC).", "a search for resting places and paths, by the learned potential PET-MAD-S 1.6 (71 atoms): 651 s on 8 vCPUs (AMD EPYC).", "r²SCAN+rVV10 relaxation of one image across its path, in VASP, 18 runs (71 atoms): 194 to 503 s each on 16 vCPUs (AMD EPYC, Intel Xeon).", "r²SCAN+rVV10 search for a saddle in VASP, with the guest's vibrations and any trials of other spin states there, 2 runs (71 atoms): 1,897 to 2,534 s each on 16 vCPUs (Intel Xeon).", "single points in VASP, with any trials of other spin states, by r²SCAN+rVV10, rev-vdW-DF2, RPBE+D3(0), 4 runs (68 to 71 atoms): 445 to 1,155 s each on 16 vCPUs (AMD EPYC, Intel Xeon).", "single points in VASP, with any trials of other spin states, by r²SCAN+rVV10, HSE06+D3(BJ), 4 runs (68 to 71 atoms): 345 to 606 s each on 32 vCPUs (AMD EPYC).", "single points in VASP, with any trials of other spin states, by r²SCAN+rVV10 (68 atoms): 228 s on 16 vCPUs (AMD EPYC).", "the guest's vibrations by finite differences, in r²SCAN+rVV10, in VASP (3 atoms): 1,018 s on 8 vCPUs (AMD EPYC).", "single points in VASP, with any trials of other spin states, by r²SCAN+rVV10, rev-vdW-DF2, RPBE+D3(0) (3 atoms): 223 s on 8 vCPUs (Intel Xeon).", "single points in VASP, with any trials of other spin states, by r²SCAN+rVV10, HSE06+D3(BJ) (3 atoms): 136 s on 8 vCPUs (AMD EPYC).", "single points in VASP, with any trials of other spin states, by r²SCAN+rVV10 (3 atoms): 65 s on 8 vCPUs (Intel Xeon)."]}